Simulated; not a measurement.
{"title": "First ligand exchange, on α-cristobalite SiO₂(101) with 4.9 single silanols per nm²: Ru(EtCp)(dmpd) binds at O–H and loses dmpd as Hdmpd", "sort": "first ligand exchange", "process": "Steps of this sort occur in a precursor's half-cycle of atomic layer deposition. These molecules and this surface are one of many combinations that were calculated for comparison, and need not be a working process.", "equation": "O–H* + Ru(EtCp)(dmpd) → O–Ru(EtCp)* + Hdmpd", "notation": "A star marks what is bound to the surface. EtCp is ethylcyclopentadienyl and dmpd is 2,4-dimethylpentadienyl.", "surface": "α-cristobalite SiO₂(101) with 4.9 single silanols per nm²", "molecules": ["Ru(EtCp)(dmpd), (2,4-dimethylpentadienyl)(ethylcyclopentadienyl)ruthenium (DER)", "Hdmpd, 2,4-dimethyl-1,3-pentadiene"], "series": [{"series": "on several surfaces: Ru(EtCp)(dmpd) binds at X–H and loses dmpd as Hdmpd", "what_changes": "the surface", "here": "α-cristobalite SiO₂(101) with 4.9 single silanols per nm²"}, {"series": "on α-cristobalite SiO₂(101) with 4.9 single silanols per nm²: Ru(EtCp)(dmpd) binds at O–H and loses L as HL", "what_changes": "which ligand L reacts", "here": "dmpd"}], "method": {"slab": "The slab was cut from the bulk crystal, with two sheets of tetrahedra. Its lowest layers are held at the bulk's places, and their cut bonds are capped with H. Its top was annealed with the learned potential PET-MAD-S 1.6, and r²SCAN+rVV10 then chose among several forms. The cell has r²SCAN+rVV10's own lattice constants. For this record DFT relaxed all but the 40 held atoms of the slab's 112 (Si₃₂H₁₆O₆₄), in a periodic cell of 12.86 by 12.86 Å at 99° (1.63 nm²) that is 27.5 Å high.", "dft": "Plane-wave PAW DFT in our DFT code, with a cutoff of 540 eV (around which the plane waves fade out), the Γ point alone, Gaussian smearing of 0.01 eV and a dipole correction. Each gas is one molecule in a box, at the same cutoff. Structures were converged on r²SCAN+rVV10's own forces, to 0.03 eV/Å unless a doubt says otherwise, by our optimiser, in which a learned potential only chooses the next point. Each energy is then a single point with a search for lower electronic states, magnetic ones included. The values in HSE06-D3(BJ), rev-vdW-DF2, RPBE and ωB97M-V are such single points on r²SCAN+rVV10's structures, and not those methods' own minima or saddles. RPBE has no dispersion term, so can put a state that dispersion binds, as it does a large adsorbed molecule, far too high.", "search": "Paths were searched with the potential PET-MAD (PET-MAD-S 1.6, learned from r²SCAN without spin), with D3(BJ) added. From 16 choices of reacting atoms it relaxed 241 poses with the bonds half made, tried to climb from 36 of them to saddles, and drove the bonds from 20 other starts, and found 48 paths, repeats included. The choices were of these sorts: at an OH bonded to one Si, with that group's own hydrogen; at an OH bonded to one Si, with the proton of a neighbour, an OH bonded to one Si; at an OH bonded to one Si, with that group's own hydrogen, from a start that also touches an OH bonded to one Si. A second learned potential made 180 further searches for saddles and relaxed 200 poses of the adsorbed gas. The path that is given began as the second potential's proposal. 6 of the lowest paths were then tried in DFT. The record gives one that runs downhill from the gas if there is one, and otherwise the lowest, preferring those without side reactions. Each saddle has a negative curvature in DFT, and was followed down on both sides. A lower path, or another reaction altogether, may exist. Any barrier between the gas and the path's start wasn't searched for in DFT.", "zero_point_terms": "They are harmonic, from the vibrations of 16 atoms at and around the reacting bonds, with all the others held. Each is for r²SCAN+rVV10's own states, and needn't suit a method whose value is between others. None is given for a value whose free molecule isn't wholly among those atoms.", "warnings": "The optimiser's points go through the program's interface for dynamics, which can warn of a trajectory's energy whenever the search jumps to an unrelated structure. A real change of electronic state at a given structure shows against its single point, and is then listed as a doubt."}, "known_errors": ["This sort of step missed our check against measurements. Against 4 measured apparent activation energies, of silanes with silica's OH and of water with Al–CH₃, with zero-point terms added, r²SCAN+rVV10 was off by 0.27 eV on average (31% of their mean size), and too low in 2. On the same structures the error was 0.26 eV (30%) in HSE06-D3(BJ), 0.28 eV (33%) in rev-vdW-DF2, 0.48 eV (56%) in RPBE. Of 5 differences over 0.3 eV between those cases, r²SCAN+rVV10 had the right sign in 3, and was off by 0.45 eV (55%) on average. One reference was measured in supercritical CO₂, and one is our slope through two measured rates. No barrier of a metal precursor, or on a nitride, was checked. As a rough test of energies, one molecule's ligand exchanges in r²SCAN+rVV10 released this share of a whole cycle's measured heat, which includes the film's condensation: 72% for Al₂O₃.", "In 97 random steps of this kind, searched with one potential, a second search with twice the tries found a path more than 0.1 eV lower, or one with no barrier, in 16, where barriers averaged 0.9 eV. Three slower ones hadn't ended, and neither search can find a mechanism that wasn't among its routes.", "On our structures, mostly of non-metals, VASP's single points repeated 133 of r²SCAN+rVV10's barriers to 0.008 eV on average (1% of their mean size), and 159 reaction energies to 0.012 eV (1%). A finer k-mesh moved such values by under 0.01 eV on average (under 1%), and by 0.17 eV at most.", "Energies are electronic ones, extrapolated to no smearing, with no zero-point, thermal or entropy terms and no spin–orbit coupling. They hold for this slab and coverage, and the slab's size wasn't varied for this case."], "reacting_bonds": {"site_and_mechanism": "at an OH bonded to one Si, with that group's own hydrogen", "bonds_to_form": ["H102–C130", "Ru113–O98"], "bonds_to_break": ["O98–H102"], "bonds_free_to_break_or_stay": ["Ru113–C130", "Ru113–C131", "Ru113–C133", "Ru113–C134", "Ru113–C136"]}, "outcome": "Two saddles were found on the path. The path's largest rise is from the path's start to the products apart.", "values": [{"quantity": "barrier", "definition": "The energy of saddle 2 less that of the path's start. It's the path's largest rise from a minimum to a later saddle.", "eV": {"r²SCAN+rVV10": 1.08, "HSE06-D3(BJ)": 1.25, "rev-vdW-DF2": 1.08, "RPBE": 1.36, "ωB97M-V": 1.13}, "agreement": "The slab's 4 methods with dispersion span 0.17 eV, or 16% of r²SCAN+rVV10's value.", "zero_point_term_to_add_eV": {"r²SCAN+rVV10": -0.03}}, {"quantity": "saddle's energy from the gas", "definition": "The energy of saddle 2 less that of the reactants apart. It's negative where the saddle lies below the gas's level.", "eV": {"r²SCAN+rVV10": 0.06, "HSE06-D3(BJ)": 0.17, "rev-vdW-DF2": 0.19, "RPBE": 1.45, "ωB97M-V": 0.08}, "agreement": "The slab's 4 methods with dispersion agree on the sign, and span 0.13 eV. RPBE, without dispersion, has the same sign as r²SCAN+rVV10."}, {"quantity": "reverse barrier", "definition": "The energy of saddle 2 less that of the path's end. It's the largest such rise on the way back from the path's end.", "eV": {"r²SCAN+rVV10": 0.67, "HSE06-D3(BJ)": 0.61, "rev-vdW-DF2": 0.59, "RPBE": 0.34, "ωB97M-V": 0.62}, "agreement": "The slab's 4 methods with dispersion span 0.08 eV, or 12% of r²SCAN+rVV10's value.", "zero_point_term_to_add_eV": {"r²SCAN+rVV10": -0.04}}, {"quantity": "largest rise", "definition": "Each method's own largest rise from one state to a later one, between the reactants and the products, among the states that it calculated. In r²SCAN+rVV10 it's from the path's start to the products apart.", "eV": {"r²SCAN+rVV10": 2.48, "HSE06-D3(BJ)": 2.45, "rev-vdW-DF2": 2.34, "RPBE": 1.45, "ωB97M-V": 2.44}, "agreement": "The slab's 4 methods with dispersion span 0.14 eV, or 6% of r²SCAN+rVV10's value."}, {"quantity": "adsorption energy", "definition": "The energy of the path's start less that of the reactants apart. It's negative where the gas binds, before it reacts. Only places near the reacting sites were searched.", "eV": {"r²SCAN+rVV10": -1.02, "HSE06-D3(BJ)": -1.08, "rev-vdW-DF2": -0.89, "RPBE": 0.09, "ωB97M-V": -1.05}, "agreement": "The slab's 4 methods with dispersion agree on the sign, and span 0.19 eV, or 19% of r²SCAN+rVV10's value. RPBE, without dispersion, has the opposite sign to r²SCAN+rVV10."}, {"quantity": "reaction energy", "definition": "The energy of the products apart less that of the reactants apart. It's negative where the step releases energy. The surface after was relaxed from this path's end, and may not be in its lowest form.", "eV": {"r²SCAN+rVV10": 1.46, "HSE06-D3(BJ)": 1.37, "rev-vdW-DF2": 1.45, "RPBE": 1.19, "ωB97M-V": 1.39}, "agreement": "The slab's 4 methods with dispersion agree on the sign, and span 0.09 eV, or 6% of r²SCAN+rVV10's value. RPBE, without dispersion, has the same sign as r²SCAN+rVV10."}, {"quantity": "reaction energy to the lowest product found", "definition": "The same equation's energy, to the lowest product of a separate search over sites and conformers, which a learned potential proposed and DFT relaxed. No path to that product was calculated. This case's series take this value. Its route or site, before it relaxed: at an OH bonded to one Si, with that group's own hydrogen, from a start that also touches an OH bonded to one Si. In it O98 is bonded to Si74 and Ru113; O105 is bonded to H109, Si81 and Ru113; Ru113 is bonded to O98, C114, C115, C120, C118, C119 and O105.", "eV": {"r²SCAN+rVV10": 1.03, "HSE06-D3(BJ)": 0.96, "rev-vdW-DF2": 1.1, "RPBE": 1.22, "ωB97M-V": 0.86}, "agreement": "The slab's 4 methods with dispersion agree on the sign, and span 0.24 eV, or 23% of r²SCAN+rVV10's value. RPBE, without dispersion, has the same sign as r²SCAN+rVV10."}, {"quantity": "reaction energy before anything leaves", "definition": "The energy of the path's end less that of the reactants apart.", "eV": {"r²SCAN+rVV10": -0.61, "HSE06-D3(BJ)": -0.45, "rev-vdW-DF2": -0.41, "RPBE": 1.1, "ωB97M-V": -0.54}, "agreement": "The slab's 4 methods with dispersion agree on the sign, and span 0.20 eV, or 33% of r²SCAN+rVV10's value. RPBE, without dispersion, has the opposite sign to r²SCAN+rVV10."}, {"quantity": "desorption energy of what leaves", "definition": "The energy of the products apart less that of the path's end. It includes the surface's relaxation afterwards, and no barrier to it was searched for.", "eV": {"r²SCAN+rVV10": 2.07, "HSE06-D3(BJ)": 1.82, "rev-vdW-DF2": 1.86, "RPBE": 0.08, "ωB97M-V": 1.93}, "agreement": "The slab's 4 methods with dispersion agree on the sign, and span 0.25 eV, or 12% of r²SCAN+rVV10's value. RPBE, without dispersion, has the same sign as r²SCAN+rVV10."}], "rate_constants": {"about": "log₁₀ of rates in s⁻¹ over one saddle at one site, by harmonic transition-state theory. Each takes its method's energies, and r²SCAN+rVV10's quantum vibrations of the atoms that the zero-point terms cover, with those under 50 cm⁻¹ raised to that. The spread is that of the methods with dispersion. It isn't the whole error, since tunnelling, other paths, anharmonic motion and the other atoms' entropy are left out. None is given where a barrier is too low for the theory, or from a molecule that the method binds by under 3kT. They haven't been checked against measurements, and aren't rates of growth or etching.", "tables": [{"of": "From the path's start over saddle 2. The molecule can desorb instead, so this doesn't rank gases by how readily they react. The products lie above this saddle, so the whole step can be far slower.", "rates": [{"celsius": 100, "log10_per_second": {"r²SCAN+rVV10": -1.3, "HSE06-D3(BJ)": -3.6, "rev-vdW-DF2": -1.4, "RPBE": null, "ωB97M-V": -2.1}, "spread_in_decades": 2.3}, {"celsius": 200, "log10_per_second": {"r²SCAN+rVV10": 1.8, "HSE06-D3(BJ)": -0.1, "rev-vdW-DF2": 1.7, "RPBE": null, "ωB97M-V": 1.1}, "spread_in_decades": 1.9}, {"celsius": 300, "log10_per_second": {"r²SCAN+rVV10": 3.8, "HSE06-D3(BJ)": 2.3, "rev-vdW-DF2": 3.7, "RPBE": null, "ωB97M-V": 3.3}, "spread_in_decades": 1.5}, {"celsius": 400, "log10_per_second": {"r²SCAN+rVV10": 5.2, "HSE06-D3(BJ)": 3.9, "rev-vdW-DF2": 5.1, "RPBE": null, "ωB97M-V": 4.7}, "spread_in_decades": 1.3}]}, {"of": "Backwards from the path's end over saddle 2. The molecule can desorb instead, so this doesn't rank gases by how readily they react.", "rates": [{"celsius": 100, "log10_per_second": {"r²SCAN+rVV10": 4.2, "HSE06-D3(BJ)": 5.0, "rev-vdW-DF2": 5.3, "RPBE": null, "ωB97M-V": 4.9}, "spread_in_decades": 1.1}, {"celsius": 200, "log10_per_second": {"r²SCAN+rVV10": 6.1, "HSE06-D3(BJ)": 6.7, "rev-vdW-DF2": 6.9, "RPBE": null, "ωB97M-V": 6.6}, "spread_in_decades": 0.8}, {"celsius": 300, "log10_per_second": {"r²SCAN+rVV10": 7.3, "HSE06-D3(BJ)": 7.8, "rev-vdW-DF2": 7.9, "RPBE": null, "ωB97M-V": 7.7}, "spread_in_decades": 0.6}, {"celsius": 400, "log10_per_second": {"r²SCAN+rVV10": 8.1, "HSE06-D3(BJ)": 8.5, "rev-vdW-DF2": 8.7, "RPBE": null, "ωB97M-V": 8.5}, "spread_in_decades": 0.6}]}]}, "states": {"about": "All of these are r²SCAN+rVV10's, unless a key names another method. An atom's number is its place in the cell, and a bonded neighbour is any atom within about 1.3 times the sum of the covalent radii, which at a saddle can be a mere contact. Energies count from the surface before the step, with any arriving gas far away. An imaginary wavenumber is from DFT's curvature along a direction that the optimiser's model gave, so its size is a lower limit. Stiff vibrations are the harmonic ones above 1300 cm⁻¹, of the atoms around the reacting bonds alone. A slab's gap and edges are those of the whole thin slab at its k-points, surface states and underside included, so they aren't the material's own. Where a molecule has no bound empty level, its LUMO is a state of its box. The dipole is the whole cell's, and is positive where its positive end is on top.", "in_order": [{"state": "the surface before the step", "is": "a minimum", "lengths_Å": {"O98–H102": 0.97}, "stiff_vibrations_per_cm": [3731], "bonded_neighbours_Å": {"O98": "H102 0.97, Si74 1.63", "H102": "O98 0.97"}, "bader_charges_e": {"O98": -1.46, "H102": 0.62}, "gap_eV": {"r²SCAN+rVV10": 6.72, "HSE06-D3(BJ)": 7.77}, "band_edges_from_the_vacuum_eV": {"r²SCAN+rVV10": {"highest_filled": -8.31, "lowest_empty": -1.59}, "HSE06-D3(BJ)": {"highest_filled": -9.17, "lowest_empty": -1.4}}, "dipole_e_Å": -0.08}, {"state": "the arriving gas", "is": "a molecule of RuC₁₄H₂₀", "lengths_Å": {"Ru113–C130": 2.15, "Ru113–C131": 2.15, "Ru113–C133": 2.19, "Ru113–C134": 2.16, "Ru113–C136": 2.16}, "bonded_neighbours_Å": {"Ru113": "10 C at 2.15 to 2.25", "C130": "H138 1.08, H137 1.09, C131 1.43, Ru113 2.15", "C131": "C133 1.43, C130 1.43, C132 1.50, Ru113 2.15", "C133": "H142 1.09, C131 1.43, C134 1.43, Ru113 2.19", "C134": "C136 1.43, C133 1.43, C135 1.51, Ru113 2.16", "C136": "H146 1.08, H147 1.09, C134 1.43, Ru113 2.16"}, "bader_charges_e": {"Ru113": 0.73, "C130": -0.11, "C131": -0.08, "C133": -0.11, "C134": -0.08, "C136": -0.12}, "homo_lumo_gap_eV": {"r²SCAN+rVV10": 3.93, "HSE06-D3(BJ)": 4.75}}, {"state": "the path's start", "is": "a minimum", "energy_eV": -1.02, "lengths_Å": {"H102–C130": 2.34, "Ru113–O98": 3.42, "O98–H102": 0.99, "Ru113–C130": 2.17, "Ru113–C131": 2.16, "Ru113–C133": 2.19, "Ru113–C134": 2.16, "Ru113–C136": 2.17}, "bonded_neighbours_Å": {"O98": "H102 0.99, Si74 1.63", "H102": "O98 0.99", "Ru113": "10 C at 2.16 to 2.27", "C130": "H138 1.08, H137 1.09, C131 1.43, Ru113 2.17", "C131": "C133 1.43, C130 1.43, C132 1.50, Ru113 2.16", "C133": "H142 1.09, C131 1.43, C134 1.43, Ru113 2.19", "C134": "C136 1.43, C133 1.43, C135 1.50, Ru113 2.16", "C136": "H146 1.08, H147 1.09, C134 1.43, Ru113 2.17"}, "bader_charges_e": {"O98": -1.49, "H102": 0.6, "Ru113": 0.7, "C130": -0.14, "C131": -0.08, "C133": -0.11, "C134": -0.07, "C136": -0.13, "sum over the atoms from the gas": 0.09}, "gap_eV": {"r²SCAN+rVV10": 3.93, "HSE06-D3(BJ)": 4.85}, "dipole_e_Å": 0.66}, {"state": "saddle 1", "is": "a saddle", "energy_eV": -0.17, "lengths_Å": {"H102–C130": 1.34, "Ru113–O98": 3.27, "O98–H102": 1.56, "Ru113–C130": 2.25, "Ru113–C131": 2.14, "Ru113–C133": 2.2, "Ru113–C134": 2.19, "Ru113–C136": 2.17}, "angles_deg": {"O98–H102–C130": 136, "Ru113–C130–H102": 59, "H102–O98–Ru113": 23, "C130–Ru113–O98": 55, "C131–Ru113–O98": 93, "C133–Ru113–O98": 119, "C134–Ru113–O98": 112, "C136–Ru113–O98": 78}, "imaginary_wavenumber_per_cm": 573, "bonded_neighbours_Å": {"O98": "Si74 1.59", "H102": "C130 1.34, Ru113 1.92", "Ru113": "H102 1.92, 10 C at 2.14 to 2.25", "C130": "H137 1.09, H138 1.09, H102 1.34, C131 1.46, Ru113 2.25", "C131": "C133 1.42, C130 1.46, C132 1.50, Ru113 2.14", "C133": "H142 1.09, C131 1.42, C134 1.43, Ru113 2.20", "C134": "C136 1.42, C133 1.43, C135 1.50, Ru113 2.19", "C136": "H146 1.08, H147 1.09, C134 1.42, Ru113 2.17"}, "bader_charges_e": {"O98": -1.54, "H102": 0.27, "Ru113": 0.79, "C130": -0.16, "C131": -0.08, "C133": -0.1, "C134": -0.06, "C136": -0.12}, "gap_eV": {"r²SCAN+rVV10": 3.63, "HSE06-D3(BJ)": 4.76}, "dipole_e_Å": 1.34}, {"state": "intermediate 1", "is": "a minimum", "energy_eV": -0.27, "lengths_Å": {"H102–C130": 1.21, "Ru113–O98": 3.49, "O98–H102": 1.97, "Ru113–C130": 2.3, "Ru113–C131": 2.15, "Ru113–C133": 2.2, "Ru113–C134": 2.2, "Ru113–C136": 2.17}, "other_bonds_since_the_reactants": "H102–Ru113 formed"}, {"state": "saddle 2", "is": "a saddle", "energy_eV": 0.06, "lengths_Å": {"H102–C130": 1.11, "Ru113–O98": 3.01, "O98–H102": 1.99, "Ru113–C130": 2.74, "Ru113–C131": 2.21, "Ru113–C133": 2.18, "Ru113–C134": 2.21, "Ru113–C136": 2.17}, "angles_deg": {"O98–H102–C130": 174, "Ru113–C130–H102": 61, "H102–O98–Ru113": 53, "C130–Ru113–O98": 65, "C131–Ru113–O98": 96, "C133–Ru113–O98": 125, "C134–Ru113–O98": 120, "C136–Ru113–O98": 86}, "imaginary_wavenumber_per_cm": 99, "bonded_neighbours_Å": {"O98": "Si74 1.58", "H102": "C130 1.11", "Ru113": "9 C at 2.13 to 2.21", "C130": "H137 1.09, H138 1.09, H102 1.11, C131 1.50", "C131": "C133 1.41, C132 1.50, C130 1.50, Ru113 2.21", "C133": "H142 1.09, C131 1.41, C134 1.43, Ru113 2.18", "C134": "C136 1.41, C133 1.43, C135 1.50, Ru113 2.21", "C136": "H146 1.08, H147 1.08, C134 1.41, Ru113 2.17"}, "bader_charges_e": {"O98": -1.58, "H102": 0.1, "Ru113": 0.81, "C130": -0.04, "C131": -0.09, "C133": -0.1, "C134": -0.06, "C136": -0.14}, "gap_eV": {"r²SCAN+rVV10": 2.27, "HSE06-D3(BJ)": 3.42}, "dipole_e_Å": 1.39}, {"state": "the path's end", "is": "a minimum", "energy_eV": -0.61, "lengths_Å": {"H102–C130": 1.09, "Ru113–O98": 2.15, "O98–H102": 2.36, "Ru113–C130": 3.2, "Ru113–C131": 2.25, "Ru113–C133": 2.14, "Ru113–C134": 2.18, "Ru113–C136": 2.16}, "bonded_neighbours_Å": {"O98": "Si74 1.59, Ru113 2.15", "H102": "C130 1.09", "Ru113": "9 C at 2.14 to 2.25, O98 2.15", "C130": "H138 1.09, H102 1.09, H137 1.09, C131 1.51", "C131": "C133 1.42, C130 1.51, C132 1.51, Ru113 2.25", "C133": "H142 1.09, C131 1.42, C134 1.43, Ru113 2.14", "C134": "C136 1.42, C133 1.43, C135 1.50, Ru113 2.18", "C136": "H146 1.07, H147 1.09, C134 1.42, Ru113 2.16"}, "bader_charges_e": {"O98": -1.49, "H102": 0.02, "Ru113": 0.94, "C130": 0.04, "C131": -0.06, "C133": -0.11, "C134": -0.07, "C136": -0.13}, "gap_eV": {"r²SCAN+rVV10": 2.96, "HSE06-D3(BJ)": 4.13}, "dipole_e_Å": 0.94}, {"state": "the surface after the step", "is": "a minimum", "lengths_Å": {"Ru113–O98": 1.93}, "bonded_neighbours_Å": {"O98": "Si74 1.61, Ru113 1.93", "Ru113": "O98 1.93, C118 2.09, C119 2.09, C115 2.11, C120 2.13, C114 2.14"}, "bader_charges_e": {"O98": -1.46, "Ru113": 0.72}, "gap_eV": {"r²SCAN+rVV10": 2.42, "HSE06-D3(BJ)": 3.66}, "band_edges_from_the_vacuum_eV": {"r²SCAN+rVV10": {"highest_filled": -4.94, "lowest_empty": -2.52}, "HSE06-D3(BJ)": {"highest_filled": -5.65, "lowest_empty": -1.99}}, "dipole_e_Å": 0.56}, {"state": "the leaving gas", "is": "a molecule of C₇H₁₂", "lengths_Å": {"H102–C130": 1.09}, "bonded_neighbours_Å": {"H102": "C130 1.09", "C130": "H137 1.09, H102 1.09, H138 1.09, C131 1.50", "C131": "C133 1.34, C132 1.50, C130 1.50", "C133": "H142 1.09, C131 1.34, C134 1.46", "C134": "C136 1.34, C133 1.46, C135 1.50", "C136": "H147 1.08, H146 1.08, C134 1.34"}, "bader_charges_e": {"H102": -0.01, "C130": 0.04, "C131": -0.01, "C133": -0.04, "C134": -0.01, "C136": -0.05}, "homo_lumo_gap_eV": {"r²SCAN+rVV10": 4.33, "HSE06-D3(BJ)": 5.13}}]}, "structures": {"about": "Positions in Å of the reacting groups and the atoms that hold them, with the vacuum along +z. The slab is periodic in its plane, so two bonded atoms may be printed a cell apart. The minima and saddles are r²SCAN+rVV10's.", "the path's start": "Si74 1.26 10.62 12.37; O98 1.49 11.40 13.78; H102 1.06 11.04 14.59; Ru113 -0.17 10.49 16.63; C114 -0.39 12.69 16.71; C115 -1.02 12.17 17.88; C116 -0.71 12.54 19.29; C117 -1.51 13.76 19.75; C118 -2.07 11.32 17.44; C119 -2.10 11.31 16.02; C120 -1.05 12.17 15.56; H121 0.45 13.38 16.70; H122 -0.92 11.70 19.95; H123 0.36 12.76 19.39; H124 -2.58 13.57 19.68; H125 -1.29 14.63 19.12; H126 -1.28 14.02 20.78; H127 -2.74 10.77 18.09; H128 -2.79 10.75 15.39; H129 -0.81 12.40 14.53; C130 1.99 10.24 16.59; C131 1.45 9.62 17.76; C132 1.89 10.06 19.13; C133 0.40 8.66 17.67; C134 -0.36 8.34 16.51; C135 -1.65 7.59 16.68; C136 0.01 8.84 15.23; H137 2.63 11.10 16.78; H138 2.34 9.63 15.76; H139 2.22 11.10 19.11; H140 2.75 9.46 19.45; H141 1.11 9.95 19.87; H142 -0.02 8.32 18.62; H143 -2.06 7.70 17.69; H144 -1.48 6.52 16.49; H145 -2.39 7.92 15.96; H146 1.02 8.70 14.86; H147 -0.75 8.74 14.46", "saddle 1": "Si74 1.33 10.70 12.46; O98 1.64 11.43 13.83; H102 1.34 10.69 15.17; Ru113 -0.11 10.43 16.40; C114 -0.23 12.61 16.62; C115 -0.82 12.06 17.78; C116 -0.42 12.30 19.20; C117 -1.18 13.50 19.79; C118 -1.93 11.26 17.35; C119 -2.04 11.36 15.93; C120 -0.98 12.19 15.47; H121 0.64 13.26 16.59; H122 -0.61 11.41 19.80; H123 0.65 12.49 19.24; H124 -2.25 13.32 19.77; H125 -0.97 14.40 19.22; H126 -0.88 13.67 20.83; H127 -2.58 10.69 17.99; H128 -2.76 10.85 15.31; H129 -0.74 12.43 14.44; C130 2.06 9.98 16.05; C131 1.56 9.49 17.33; C132 2.25 9.90 18.60; C133 0.47 8.58 17.41; C134 -0.46 8.27 16.37; C135 -1.75 7.59 16.74; C136 -0.27 8.74 15.04; H137 2.85 10.71 16.18; H138 2.33 9.22 15.32; H139 2.60 10.93 18.52; H140 3.14 9.28 18.76; H141 1.61 9.81 19.47; H142 0.16 8.29 18.41; H143 -2.00 7.73 17.79; H144 -1.64 6.52 16.54; H145 -2.56 7.96 16.11; H146 0.67 8.65 14.53; H147 -1.13 8.67 14.39", "saddle 2": "Si74 1.32 10.71 12.47; O98 1.60 11.45 13.84; H102 2.15 10.03 15.11; Ru113 0.04 10.42 16.21; C114 0.03 12.59 16.59; C115 -0.58 11.92 17.68; C116 -0.19 12.03 19.12; C117 -0.95 13.16 19.81; C118 -1.71 11.20 17.16; C119 -1.84 11.50 15.76; C120 -0.76 12.32 15.40; H121 0.91 13.21 16.62; H122 -0.41 11.08 19.63; H123 0.88 12.20 19.20; H124 -2.03 13.00 19.76; H125 -0.74 14.12 19.33; H126 -0.67 13.24 20.86; H127 -2.38 10.57 17.74; H128 -2.57 11.07 15.09; H129 -0.52 12.65 14.41; C130 2.53 9.32 15.88; C131 1.72 9.34 17.15; C132 2.46 9.80 18.37; C133 0.52 8.63 17.34; C134 -0.46 8.28 16.35; C135 -1.77 7.71 16.80; C136 -0.30 8.65 15.00; H137 3.55 9.64 16.09; H138 2.54 8.33 15.42; H139 2.93 10.77 18.19; H140 3.25 9.09 18.61; H141 1.80 9.89 19.24; H142 0.18 8.51 18.37; H143 -1.98 7.93 17.85; H144 -1.73 6.62 16.68; H145 -2.58 8.07 16.17; H146 0.65 8.61 14.49; H147 -1.16 8.56 14.35", "the path's end": "Si74 1.24 10.60 12.58; O98 1.43 11.07 14.09; H102 3.05 9.47 14.67; Ru113 0.23 10.67 15.83; C114 0.15 12.80 16.55; C115 -0.49 11.94 17.49; C116 -0.23 11.88 18.96; C117 -1.10 12.90 19.70; C118 -1.60 11.32 16.81; C119 -1.67 11.82 15.48; C120 -0.57 12.69 15.32; H121 0.99 13.45 16.74; H122 -0.45 10.88 19.34; H123 0.82 12.08 19.16; H124 -2.16 12.71 19.53; H125 -0.89 13.91 19.36; H126 -0.91 12.86 20.78; H127 -2.30 10.63 17.27; H128 -2.38 11.51 14.73; H129 -0.26 13.15 14.40; C130 2.85 8.86 15.55; C131 2.06 9.63 16.59; C132 2.95 10.48 17.47; C133 0.87 9.12 17.15; C134 -0.21 8.61 16.37; C135 -1.45 8.10 17.04; C136 -0.18 8.74 14.96; H137 3.81 8.57 16.00; H138 2.36 7.95 15.23; H139 3.52 11.19 16.86; H140 3.68 9.85 17.99; H141 2.38 11.04 18.20; H142 0.67 9.26 18.21; H143 -1.57 8.49 18.06; H144 -1.38 7.01 17.11; H145 -2.34 8.32 16.45; H146 0.71 8.52 14.39; H147 -1.11 8.57 14.43"}, "run_times": ["search for the step's paths with the learned potential PET-MAD and D3(BJ) (147 atoms): 5,375 s on 16 vCPUs (Intel Xeon).", "first guesses at the step's saddles with the learned potential PET-MAD and D3(BJ), 2 runs (147 atoms): 525 to 597 s each on 16 vCPUs (AMD EPYC, Intel Xeon).", "searches for saddles and their ends with a learned potential, and not DFT, 3 runs (147 atoms): 26 to 382 s each on one shared H100.", "turning groups about their bonds, with no energies: 2 s on 4 vCPUs (AMD EPYC).", "relaxations with a learned potential, and not DFT, 2 runs (128 to 147 atoms): 41 to 44 s each on one shared H100.", "checks of the proposed structures with the learned potential PET-MAD and D3(BJ), 2 runs (147 atoms): 143 to 528 s each on 8 vCPUs (AMD EPYC, Intel Xeon).", "r²SCAN+rVV10 relaxation in our DFT code, with the learned potential PET-MAD choosing the steps, 11 runs (112 to 147 atoms): 40 to 276 s each on 16 vCPUs (AMD EPYC, Intel Xeon).", "r²SCAN+rVV10 single point in our DFT code, with a search for lower electronic states, 16 runs (112 to 147 atoms): 43 to 439 s each on 16 vCPUs (AMD EPYC, Intel Xeon).", "r²SCAN+rVV10 relaxation of a molecule in our DFT code, with the learned potential PET-MAD choosing the steps (35 atoms): 99 s on 16 vCPUs (Intel Xeon).", "r²SCAN+rVV10 single point of a molecule in our DFT code, with a search for lower electronic states (35 atoms): 72 s on 16 vCPUs (AMD EPYC).", "r²SCAN+rVV10 search for saddles and their ends in our DFT code, with the learned potential PET-MAD choosing the steps (147 atoms): 6,405 s on 16 vCPUs (Intel Xeon).", "search for the lowest product with the learned potential PET-MAD and D3(BJ) (147 atoms): 934 s on 16 vCPUs (AMD EPYC).", "r²SCAN+rVV10 relaxation of a molecule in our DFT code, with the learned potential PET-MAD choosing the steps, 2 runs (19 atoms): 55 to 60 s each on 8 vCPUs (AMD EPYC).", "r²SCAN+rVV10 single point of a molecule in our DFT code, with a search for lower electronic states, 2 runs (19 atoms): 91 to 97 s each on 8 vCPUs (AMD EPYC).", "rev-vdW-DF2 single point in our DFT code, with a search for lower electronic states, 2 runs (112 to 128 atoms): 34 to 46 s each on 16 vCPUs (AMD EPYC).", "RPBE single point in our DFT code, with a search for lower electronic states, 2 runs (112 to 128 atoms): 29 to 49 s each on 16 vCPUs (AMD EPYC, Intel Xeon).", "HSE06-D3(BJ) single point in our DFT code, with a search for lower electronic states, 2 runs (112 to 128 atoms): 18 s each on one H200.", "ωB97M-V single point in our DFT code, with a search for lower electronic states, 2 runs (112 to 128 atoms): 29 to 56 s each on one H200.", "rev-vdW-DF2 single point of a molecule in our DFT code, with a search for lower electronic states (35 atoms): 35 s on 16 vCPUs (AMD EPYC).", "RPBE single point of a molecule in our DFT code, with a search for lower electronic states (35 atoms): 14 s on 16 vCPUs (AMD EPYC).", "HSE06-D3(BJ) single point of a molecule in our DFT code, with a search for lower electronic states (35 atoms): 14 s on one H200.", "ωB97M-V single point of a molecule in our DFT code, with a search for lower electronic states (35 atoms): 23 s on one H200.", "rev-vdW-DF2 single point of a molecule in our DFT code, with a search for lower electronic states (19 atoms): 46 s on 8 vCPUs (AMD EPYC).", "RPBE single point of a molecule in our DFT code, with a search for lower electronic states (19 atoms): 27 s on 8 vCPUs (AMD EPYC).", "HSE06-D3(BJ) single point of a molecule in our DFT code, with a search for lower electronic states (19 atoms): 71 s on 8 vCPUs (AMD EPYC).", "ωB97M-V single point of a molecule in our DFT code, with a search for lower electronic states (19 atoms): 210 s on 8 vCPUs (AMD EPYC).", "rev-vdW-DF2 single points on 5 structures in our DFT code, with a search for lower electronic states (147 atoms): 349 s on 16 vCPUs (AMD EPYC).", "RPBE single points on 5 structures in our DFT code, with a search for lower electronic states (147 atoms): 367 s on 16 vCPUs (Intel Xeon).", "HSE06-D3(BJ) single points on 5 structures in our DFT code, with a search for lower electronic states (147 atoms): 64 s on one H200.", "ωB97M-V single points on 5 structures in our DFT code, with a search for lower electronic states (147 atoms): 192 s on one H200.", "r²SCAN+rVV10 force constants by finite differences in our DFT code, 7 runs (35 to 147 atoms): 118 to 1,587 s each on 16 vCPUs (AMD EPYC, Intel Xeon).", "r²SCAN+rVV10 force constants by finite differences in our DFT code (19 atoms): 511 s on 8 vCPUs (AMD EPYC)."]}